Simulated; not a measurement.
{"formula": "Ba3Sc2ZrO9", "space_group": "P-3m1", "property": "magnetic ground state among collinear orders", "method": {"name": "r²SCAN", "program": "dft", "known_error": "On oxides and halides that come out as metals without a U in our tests, it told rightly whether a magnet has a net moment or is an antiferromagnet in 25 of 44, and gave moments to 32 of 38 that have no magnetic order. Its competing phases and elements may have used one too. Put on one zero, their energies agreed within 0.13 meV per atom in nine of ten, but about one magnetic run in fifty ended in another state."}, "notes": ["The moments are spins alone, and a site's is that within a sphere whose radius is about 0.4 of its atom's shortest bond.", "A label such as O1 counts that element's sites, in the structure's order.", "Without a U, r²SCAN can turn an insulating oxide or halide with moments into a metal.", "r²SCAN can give a metal moments that are too large, or that the real one lacks, and can choose the wrong order."], "caution": "Some of these results are doubtful; see the notes after them.", "structure": {"cell": {"a": 5.922, "c": 7.27}, "sites": [["Ba", "1a", 0, 0, 0], ["Ba", "2d", "1/3", "2/3", 0.33], ["Sc", "2d", "1/3", "2/3", 0.83], ["Zr", "1b", 0, 0, 0.5], ["O", "3e", 0.5, 0, 0], ["O", "6i", 0.1661, 0.8339, 0.6666]], "relaxed_in": "r²SCAN", "starting_structure": "a calculated one from the Alexandria database"}, "values": {"magnetic_order": "ferromagnetic", "kind_of_order_is_decided_in_this_method": true, "net_moment_μB_per_formula_unit": 2.0, "magnetisation_T": 0.11, "site_moments_μB": {"O1": 0.35, "O2": 0.17}, "spin_polarisation_at_fermi_level_percent": -100, "whole_band_gap_of_the_insulating_spin_eV": 4.77, "list_of_orders": [{"order": "parallel spins", "energy_meV_per_magnetic_atom": 0}, {"order": "spins opposed in none of the O1–O1 pairs at 2.96 Å, none at 5.92 Å and all at 7.27 Å", "energy_meV_per_magnetic_atom": 14.8}, {"order": "spins opposed in 1/3 of the O1–O1 pairs at 2.96 Å, 2/3 at 5.92 Å and all at 7.27 Å", "energy_meV_per_magnetic_atom": 35}, {"order": "spins opposed in 1/3 of the O1–O1 pairs at 2.96 Å, 2/3 at 5.92 Å and none at 7.27 Å", "energy_meV_per_magnetic_atom": 35}]}, "ground_state": {"method": "r²SCAN", "program": "dft", "energy_above_hull_meV_per_atom": 67}, "notes_on_the_results": {"notes": ["By their coarse meshes of k-points, the list's energies can be several meV off.", "The polarisation is averaged over about 0.1 eV, and is negative since it favours the minority spin.", "This is the lowest state found from eight collinear starts. The list's distances and energies, per magnetic atom, are from rougher runs with fewer k-points, on the structure relaxed from parallel spins. With the two compared states relaxed and with the full k-points, the best other state lies 13.2 meV per magnetic atom higher. The list leaves out further states, from +41 up. The atoms that count as magnetic here are 1/3 of the O.", "The ground state's Fermi level lies about 0.4 eV below a gap of about 4.1 eV, with 2 holes between them for every 15 atoms. It is a half-metal, with its gap in the majority spin."]}}